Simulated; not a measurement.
{"material": "amorphous Hf₄₆Al₄₄La₅Si₅ oxynitride with 5% N", "nominal_atomic_percent": {"Al": 16.22, "Hf": 16.96, "La": 1.84, "N": 3.16, "O": 59.97, "Si": 1.84}, "how_its_cells_were_made": "The learned potential PET-MAD-S 1.6 cooled 6 melts of about 100 atoms (starting temperature 4100 to 4400 K) at 89 to 96 K/ps, with its pressure corrected to DFT's, to 45% of their starting temperature, and then to 300 K in a few ps. VASP, in r²SCAN+rVV10 without spin, then relaxed each glass's atoms and volume at 0 K. Springs kept the hot anions from pairing. So fast a quench leaves more disorder than a real glass has, and the composition may really crystallise or unmix.", "cells": 6, "density": {"method": "The volume that VASP's r²SCAN+rVV10 gave after the learned potential's quench.", "known_error": "It was 4% from the measured density (root mean square) in 45 oxide glasses and dense films.", "g_per_cm3": 6.66}, "thermal_conductivity": {"method": "Calculated by the harmonic theory of Allen and Feldman, in r²SCAN+rVV10 without spin, by our plane-wave PAW DFT code. That relaxed each cell's atoms again at its volume, to 0.003 eV/Å, and found its force constants by perturbation theory, at 500 eV and Γ. They were interpolated to 4×4×4 wavevectors, with the long-ranged forces of the Born charges. A mode's diffusivity sums its couplings to the others by the heat flux, and we gave that sum's delta function a Gaussian's standard deviation of 1.3 meV, which is four spacings of the lower half of the modes. The modes have Bose–Einstein statistics, and the structure is frozen at every temperature. Anharmonicity, the long free paths of sound waves, any electrons' heat and a film's interfaces are left out.", "known_error": "It usually reads low, and it failed its check on films. For about 55 bulk oxide glasses at room temperature, it gave a median 0.8 of the measured value, and 0.65 to 1.1 for eight in ten. About a quarter of those were measured as diffusivities, which we multiplied by our own heat capacities. For 19 oxide and nitride films the median was 0.8 too, but that range was 0.5 to 1.6, and it predicted the changes between one laboratory's films no better than assuming none. In–Zn and In–Ga–Zn oxides read 0.45 to 0.75, and no oxide of Hf or Zr could be checked. Other temperatures are nearly unchecked, and the cold values can be much lower still, as Si₃N₄'s was at 100 K.", "numerical_tests": "In tests on three to fourteen oxide cells each, other k-points, a higher cutoff or HSE06 moved the value at 300 K by under 2%. Twice the atoms moved Al₂O₃'s by 2%, and SiO₂'s by −1 ± 8%. VASP's force constants, with our own sum, agreed within 3% in two cells.", "cautions": ["Some of these results are doubtful; see the notes after them."], "at_300_k_w_per_m_k": 0.848, "its_standard_error_over_the_cells": 0.01, "by_cell_at_300_k_w_per_m_k": {"1": 0.885, "2": 0.867, "3": 0.837, "4": 0.812, "5": 0.811, "6": 0.876}, "thermal_diffusivity_at_300_k_mm2_per_s": 0.346, "by_temperature_w_per_m_k": {"100 K": 0.369, "150 K": 0.537, "200 K": 0.672, "250 K": 0.773, "300 K": 0.848, "400 K": 0.944, "500 K": 0.999, "600 K": 1.03}, "notes_on_the_results": {"cautions": ["In cells 4 and 5, some interpolated modes away from Γ are imaginary, and are left out.", "In cell 5, halving or doubling the Gaussian changes the value at 100 K by 11%."]}}, "minimum_thermal_conductivity": {"method": "Cahill and Pohl's formula, for comparison, with the speeds of sound from Voigt's averages of VASP's r²SCAN+rVV10 elastic constants. For those a learned potential proposed how the ions follow a strain.", "known_error": "For about 75 oxides and nitrides, the value at 300 K was a median 1.0 times the measured one, and 0.7 to 1.6 for eight in ten. Such cells' Young's moduli average about a fifth under the measured ones, so the speeds are probably a tenth low.", "longitudinal_and_transverse_speeds_km_per_s": [5.3, 2.83], "at_300_k_w_per_m_k": 1.0, "at_high_temperature_w_per_m_k": 1.2}, "thermodynamics": {"method": "Our harmonic sums over the same r²SCAN+rVV10 modes of our DFT code, at constant volume.", "known_error": "They weren't checked against measurements. They leave out anharmonicity, expansion, the glass transition and the configurational entropy.", "heat_capacity_j_per_g_k": {"100 K": 0.137, "150 K": 0.214, "200 K": 0.278, "250 K": 0.329, "300 K": 0.368, "400 K": 0.42, "500 K": 0.451, "600 K": 0.47}, "vibrational_entropy_at_300_k_j_per_k_and_mole_of_atoms": 17.4, "zero_point_energy_mev_per_atom": 78.3}, "vibrations": {"method": "Our sums over the same harmonic r²SCAN+rVV10 modes and Allen–Feldman diffusivities of our DFT code, with the cells pooled. A participation ratio is 1 where all atoms share a mode's energy equally.", "known_error": "They weren't checked against measurements. In four cells of various glasses, VASP's wavenumbers agreed within about 5 cm⁻¹ (root mean square). So small a cell describes the lowest band poorly, and overstates a localised mode's participation ratio.", "columns": ["per cent of the modes", "their mean diffusivity in mm²/s", "per cent of the conductivity at 300 K", "their mean participation ratio at Γ", "per cent of the infrared intensity at Γ, by the Born charges of every cell"], "by_wavenumber_per_cm": {"0 to 100": [7.5, 0.568, 17.3, 0.17, 0.9], "100 to 200": [15.2, 0.35, 20.9, 0.27, 4.4], "200 to 300": [14.0, 0.332, 17.0, 0.4, 10.5], "300 to 400": [13.8, 0.341, 15.4, 0.4, 15.7], "400 to 500": [13.0, 0.327, 12.0, 0.37, 17.2], "500 to 600": [11.8, 0.298, 8.4, 0.33, 19.2], "600 to 700": [9.0, 0.279, 4.9, 0.29, 12.1], "700 to 800": [7.6, 0.241, 2.9, 0.22, 8.5], "800 to 900": [5.3, 0.183, 1.2, 0.14, 6.3], "900 to 1000": [2.1, 0.096, 0.2, 0.06, 4.0], "1000 to 1100": [0.5, 0.053, 0.0, 0.02, 1.0], "1100 to 1200": [0.1, 0.036, 0.0, 0.02, 0.2], "1200 to 1300": [0.1, 0.004, 0.0, 0.01, 0.1]}}, "dielectric_response": {"method": "Perturbation theory in r²SCAN+rVV10 by our DFT code, on a shifted 2×2×2 mesh, with the ions' part from the harmonic modes at Γ. One soft mode can dominate that part in a cell, so these are medians over every cell.", "known_error": "These weren't themselves checked against measurements. In 356 oxide cells both constants were a median 2% above those of a method in VASP, whose static constant erred by about 25% against measured oxides. That one was 1.6 to 1.8 times too high for five of nine films with much La or Zr, and only 0.4 to 0.6 of the four highest measured constants, those of Nb₂O₅, SrTa₂O₆, LaLuO₃ and a bismuth borate.", "electronic_dielectric_constant": 3.74, "static_dielectric_constant": 16.0, "mean_born_charges_e": {"Al": 2.9, "Hf": 4.72, "La": 4.2, "N": -2.53, "O": -2.21, "Si": 3.25}}, "run_times": ["r²SCAN+rVV10 relaxation, perturbation theory with a field and Allen–Feldman sums in our DFT code, 6 runs (98 to 103 atoms): 529 to 658 s each on 16 vCPUs (AMD EPYC)."]}